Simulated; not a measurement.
{"film": "amorphous In₂O₃", "defect": "one added H", "method": "Plane-wave PAW DFT in VASP 6.6.1, with the potentials In_d, Ga_d_GW, Zn, O and H, at 450 eV, in a periodic amorphous cell of about 72 metal atoms, made self-consistent at the one k-point (¼, ¼, ¼). Each run begins with a rough one in PBEsol, which in a charged cell gives a BRMIX warning, as it starts from neutral atoms. Every run is a single point at a structure that r²SCAN relaxed in our DFT code, in a cell that a learned potential had quenched. A defect's structure is a minimum from a search about one site. It needn't be the lowest there, nor its charge the stable one. The cell has one defect for about 100 O, and a uniform background cancels any charge. Its O are matched to the perfect film's by the least movement, which also names any vacant site, and a distance from the defect is from the nearest of that site and its H. r²SCAN and LAK are meta-GGAs, and HSE06 is a screened hybrid. A quadrupole coupling, as NMR sees it, is C_Q = eQV_zz/h, where V_zz is the largest principal value in size of the electric field gradient at the nucleus, with the atoms at rest and no spin. η is that tensor's asymmetry, from 0 to 1, and near 1 the sign of C_Q means little. Q is 2.85783 for ²H, −25.58 for ¹⁷O, 772 for ¹¹⁵In, 107 for ⁷¹Ga and 122 for ⁶⁷Zn, in mb (Pyykkö, Mol. Phys. 116, 1328, 2018), the last good to 8%. The cores are frozen, so their polarisation is left out. The atoms described are any H, any hydroxyl's O, the nearest metal to any H on metal and, where electrons are trapped, the nearby metal or pair of metals whose spheres gain most s electrons in r²SCAN. Beside an H, those must also match the metals that hold the electrons in our DFT code. If that leaves no O or no metal, the most changed one is added, which is that within 4 Å whose 1s level the defect moves most, up or down. In, Ga and Zn count as bonded to O within 2.65, 2.35 and 2.5 Å, and to H within 2.45, 2.2 and 2.25, and H to O within 1.3.", "film's_making": "The film is modelled by 7 cubic, periodic and stoichiometric cells of 180 atoms, with no surface and no hydrogen of their own. A learned potential cooled each from a melt, at 30 K/ps from 1,900 to 700 K, at no pressure. Most compositions were cooled more slowly, but those like this one then tend to crystallise. 5 more of this film's cells were dropped for beginning to crystallise. r²SCAN relaxed the cells to zero pressure, though a cube keeps a shear stress of about 1 GPa, and aged them: it put a vacancy (neutral, and +2) or a proton at each O, or a hydride beside each metal atom, relaxed, undid that and relaxed again, and kept any form that was over 0.04 eV lower with no O–O or metal–metal bond. A wider search can still find lower ones. A sputtered or ALD film isn't made so, and its structure may differ.", "known_errors": "Against PySCF's r²SCAN with all electrons in 11 small molecules, the gradients at In, Ga and Zn were on average 10 to 12% too small with the usual potentials, and 2 to 4% with semicore ones, which free the next s and p shells. With either they were about 4% too small at O, and 3% too large at H. In four cells of amorphous InGaZnO₄, semicore potentials raised In's by 10%, Ga's by 9% and Zn's by 4%. No value here is corrected for that. In five defects' cells with the usual potentials, a cutoff of 600 eV or four k-points moved an element's in r²SCAN by under 1% on average. No larger cell was tried, and no second code has repeated a film.", "lab_check": "Against seven measured couplings of Zn, Ga and O in crystalline oxides and hydroxides, r²SCAN's median miss was 20%, which misses our bar of 15%, LAK's 20% and HSE06's 18%. r²SCAN's were 20 to 26% too small at three Ga, 43% at the one Zn, and up to 17% too large at three O. With semicore potentials, which we tried afterwards, its median miss was 18%. We found none at In or H, or in a film.", "series": "Quadrupole couplings: added H atoms in amorphous In₂O₃", "cell": {"name": "cell 3, site 153", "atoms_with_no_defect": "In72 O108", "side_Å": 13.46, "film's_density_g/cm³": 6.77}, "charge": "−1", "hydrogen_is": "H on metal", "atoms_within_4_Å_of_the_defect_or_described_below,_by_their_numbers_in_this_cell,_xyz_in_Å": "H 180: 0.00 0.00 0.00; In 26: 0.78 -1.18 1.04; In 32: -1.48 1.69 -0.23; O 172: 0.36 0.64 -2.21; O 90: 0.49 2.36 0.46; In 56: -0.55 -1.18 -2.14; In 35: 1.93 1.40 -0.88; O 143: -2.31 -0.18 -1.13; O 170: -1.22 -2.11 1.12; O 156: 2.67 0.08 0.66; O 168: -2.07 0.82 1.67; O 94: 0.44 -2.56 -1.00; O 153: 0.72 -0.15 2.94; In 37: -2.98 -0.90 0.82; In 65: 1.21 1.86 2.57; O 113: 1.92 -2.87 1.47; O 149: -1.69 2.69 -2.02", "about_this_form": ["This form came from a search for H on metal, which usually isn't the lowest at this charge: in r²SCAN a hydroxyl beside a metal–metal bond is often lower."], "nuclei": [{"nucleus": "²H of atom 180", "is": "an H on metal", "neighbours_(and_how_many_O_each_metal_has)": "In at 1.75 Å (5 O), In at 2.26 Å (5 O); nearest O at 2.33 and 2.45 Å", "C_Q_MHz": {"r²SCAN": 0.06, "LAK": 0.063, "HSE06": 0.062}, "η": {"r²SCAN": 0.02, "LAK": 0.02, "HSE06": 0.02}}, {"nucleus": "¹⁷O of atom 172", "is": "the most changed O within 4 Å", "neighbours_(and_how_many_O_each_metal_has)": "In at 2.04 Å (5 O), In at 2.09 Å (6 O), In at 2.20 Å (6 O)", "from_the_defect_Å": 2.33, "in_the_perfect_film": "In at 2.12 Å (6 O), In at 2.16 Å (6 O), In at 2.19 Å (5 O), In at 2.19 Å (6 O)", "moved_from_there_Å": 1.51, "in_the_perfect_film_in_r²SCAN": {"C_Q_MHz": 1.62, "η": 0.6}, "C_Q_MHz": {"r²SCAN": 4.51, "LAK": 4.14, "HSE06": 4.78}, "η": {"r²SCAN": 0.28, "LAK": 0.28, "HSE06": 0.29}}, {"nucleus": "¹¹⁵In of atom 26", "is": "the nearest metal to an H on metal", "neighbours": "O at 2.09, 2.15, 2.21, 2.30 and 2.49 Å; H at 1.75 Å; nearest metal In at 3.12 Å", "from_the_defect_Å": 1.75, "in_the_perfect_film": "O at 2.11, 2.16, 2.17, 2.22, 2.30 and 2.31 Å; nearest metal In at 3.08 Å", "moved_from_there_Å": 0.24, "in_the_perfect_film_in_r²SCAN": {"C_Q_MHz": -130, "η": 0.35}, "C_Q_MHz": {"r²SCAN": -341, "LAK": -342, "HSE06": -358}, "η": {"r²SCAN": 0.33, "LAK": 0.32, "HSE06": 0.33}}], "other_atoms_within_4_Å": {"columns": "the atom (and its neighbours), its distance from the defect in Å, C_Q in MHz in the perfect film in r²SCAN, the same here in r²SCAN, LAK and HSE06, and η here in r²SCAN", "rows": ["In 32 (5 O and 1 H, was 5 O) 2.26 -242 280 278 294 0.78", "O 90 (In4) 2.45 -1.86 1.96 1.92 2.06 0.81", "In 56 (5 O, was 6 O) 2.50 -146 -193 -192 -202 0.45", "In 35 (6 O) 2.54 104 201 199 210 0.18", "O 143 (In4) 2.58 -2.52 -2.67 -2.56 -2.82 0.67", "O 170 (In4) 2.68 -2.18 -1.67 -1.58 -1.79 0.42", "O 156 (In4) 2.75 5.52 4.76 4.48 5.02 0.07", "O 168 (In4) 2.78 2.78 4.14 3.86 4.39 0.27", "O 94 (In4) 2.78 -1.76 2.66 2.45 2.87 0.87", "O 153 (In4) 3.03 1.93 1.57 1.47 1.65 0.49", "In 37 (5 O, was 6 O) 3.22 199 192 191 202 0.35", "In 65 (6 O) 3.39 -259 -304 -301 -321 0.66", "O 113 (In3) 3.75 4.08 4.31 4.05 4.55 0.44", "O 149 (In3) 3.77 4.79 5.36 4.95 5.65 0.21"]}, "run_times": ["r²SCAN ground state, with core levels and field gradients, in VASP, 2 runs (180 to 181 atoms): 458 to 461 s each on 16 vCPUs (AMD EPYC, Intel Xeon).", "LAK ground state, with core levels and field gradients, in VASP (181 atoms): 648 s on 16 vCPUs (Intel Xeon).", "HSE06 ground state, with core levels and field gradients, in VASP (181 atoms): 2,747 s on 16 vCPUs (AMD EPYC)."]}